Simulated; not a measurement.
{"formula": "Ag4InGa2", "space_group": "Cmmm", "property": "plasma frequency and Fermi velocity", "method": {"name": "r²SCAN", "program": "The DFT code and BoltzTraP2 26.3.1", "known_error": "In our tests on 28 metals, its plasma frequencies missed the measured ones by 13% in the median and were mostly too high, most of all in the magnets Fe and FeSn, at 1.7 and 2.6 times the measured."}, "notes": ["BoltzTraP2 interpolated the bands from 684 irreducible k-points. The sums over the Fermi surface are at 300 K, without spin–orbit coupling. The plasma frequency is Drude's, unscreened. All electrons are taken to have one mean free path λ, which isn't calculated. Correlations that make electrons heavier are left out."], "values": {"plasma_frequency_eV": 7.0, "rms_fermi_velocity_1e5_m_per_s": 10.5, "resistivity_times_mean_free_path_1e-16_ohm_m2": 11.0, "lowest_plasma_frequency_eV": 6.61, "highest_plasma_frequency_eV": 7.46, "resistivity_times_mean_free_path_along_best_axis_1e-16_ohm_m2": 9.59, "resistivity_times_mean_free_path_along_worst_axis_1e-16_ohm_m2": 12.8}, "structure": {"cell": {"a": 8.918, "b": 9.986, "c": 2.938}, "sites": [["Ag", "4e", 0.25, 0.25, 0], ["Ag", "4h", 0.283, 0, 0.5], ["In", "2a", 0, 0, 0], ["Ga", "4j", 0, 0.3163, 0.5]], "relaxed_in": "r²SCAN", "starting_structure": "a calculated one from the Alexandria database"}, "ground_state": {"method": "r²SCAN", "program": "dft", "energy_above_hull_meV_per_atom": 63, "magnetic_order": "none"}, "notes_on_the_results": {"notes": ["The plasma frequency is 7.46 eV along c, 6.91 along b and 6.61 along a, with a root mean square of 7.00. On their own k-mesh, these sums have 0.32 states per eV and atom at the Fermi level.", "The resistivity times λ is 9.59 × 10⁻¹⁶ Ω m² along c, 11.2 along b and 12.8 along a, with a harmonic mean of 11.0."]}, "run_times": {"this_property": ["r²SCAN single point with band energies (7 atoms, 350 k-points, bands at 106 k-points): 13 s on 4 vCPUs (AMD EPYC).", "r²SCAN single point with band energies, 4 runs (7 atoms, 350 k-points): from 8 s (bands at 320 k-points) to 16 s (bands at 684 k-points) on 16 vCPUs (AMD EPYC), summing to 44 s.", "BoltzTraP2, band interpolation and Boltzmann transport, 3 runs (7 atoms, 4 bands): from 9 s (106 irreducible k-points) to 11 s (266 irreducible k-points) on 4 vCPUs, summing to 30 s.", "Together these used 15 vCPU-minutes."]}}